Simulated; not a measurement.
{"material": "amorphous N₅₂Si₄₈ at 2.539 g/cm³", "family": "covalent amorphous films", "design": {"base": "Si", "second": "N", "second_percent": 52, "third": null, "third_percent": 0, "fourth": null, "fourth_percent": 0, "packing": 86}, "nominal_atomic_percent": {"N": 52.0, "Si": 48.0}, "method": "One cell of this glass, which learned potentials quenched from the melt and DFT then relaxed. One cell's values scatter about the glass's. Springs hindered gas molecules from forming while it was hot, and where there is Si they also hinder any O from bonding to C or H. The density is an input. So fast a quench leaves far more dangling bonds than a real film has, and the composition may really crystallise or unmix. VASP then calculated the cells in r²SCAN+rVV10 at one k-point, without spin. A cell counts as relaxed if no force is over 0.15 eV/Å. A learned potential proposes how the ions follow a strain or a field, and directions in which it slides are pinned. That can leave one cell's modulus a fifth too high. The moduli are Voigt's averages, an upper bound. Neighbours are counted within 0.4 Å of the sum of their covalent radii but not across four-membered rings, and their means are over the atoms other than hydrogen. The mean bond length averages each kind of bond's median, and leaves out bonds to hydrogen. The formation energy is from the elements' crystals and molecules, whose runs had their own cutoff and k-meshes, with no correction. The electrons' responses are plain r²SCAN's. The spectrum is of independent electrons on a finer mesh, with the empty bands raised by HSE06's shift. The index is at 633 nm, from ε∞ in a finite field, with that spectrum's dispersion. A defect's absorption can pull a cell's index below √ε∞.", "check_against_measurements": {"summary": "Against measurements on deposited films, at their measured densities, this method's mean error, and its root-mean-square error in a change, were: Young's modulus 15% high and 31% (9 cases, and 4 with no value); index 31% high and 76% (10 cases, and 7 with no value); dielectric constant κ 4% low and 23% (13 cases, and 1 with no value). Over amorphous materials of all sorts, they were 1% high and 2% for 50 bond lengths, and 1% high and 13% for 53 coordination numbers. The index did no better than predicting no change. No formation energy or thermal conductivity was compared.", "properties": {"Young's modulus": {"bar": "missed, with an error in a change of 31%, against a bar of 22% and 143% for predicting no change", "least_change_taken_as_resolved": "37%"}, "dielectric constant κ": {"bar": "missed, with an error in a change of 23%, against a bar of 15% and 40% for predicting no change", "least_change_taken_as_resolved": "27%"}, "mean bond length": {"bar": "missed, with an error in a change of 2.7% among films, against a bar of 2% and 22% for predicting no change", "least_change_taken_as_resolved": "4%"}, "mean coordination number": {"bar": "missed, with an error in a change of 13% (15% among films), against a bar of 10% and 69% for predicting no change", "least_change_taken_as_resolved": "17%"}}, "failed": {"refractive index": "an error in a change of 76%, against a bar of 3.5% and 18% for predicting no change"}}, "atoms_in_the_cell": {"N": 52, "Si": 48}, "density_g_per_cm3": 2.539, "youngs_modulus_gpa": 191.805, "mean_coordination": 3.42, "mean_bond_length_angstrom": 1.809, "formation_energy_ev_per_atom": -0.87, "pressure_gpa": -4.552, "bulk_modulus_gpa": 117.608, "shear_modulus_gpa": 78.084, "failures": [], "structure_from_the_learned_potential": {"cubic_cell_side_angstrom": 11.074, "positions_angstrom": {"N": [[4.571, 0.281, 8.341], [10.442, 9.771, 7.634], [5.286, 3.297, 5.777], [7.074, 4.249, 3.913], [4.767, 0.361, 5.455], [2.335, 0.349, 0.771], [10.3, 9.011, 5.021], [8.843, 3.28, 10.668], [0.929, 9.88, 2.873], [2.842, 1.95, 6.83], [9.232, 0.725, 9.428], [7.712, 5.232, 6.29], [9.646, 5.145, 8.601], [9.637, 9.22, 10.695], [3.359, 4.706, 10.397], [1.308, 5.641, 8.46], [10.53, 0.49, 0.995], [9.641, 8.348, 2.332], [10.58, 5.998, 6.165], [0.128, 3.248, 7.284], [8.008, 4.986, 1.483], [0.682, 7.01, 3.887], [4.762, 3.069, 8.433], [8.737, 2.484, 2.466], [2.042, 2.971, 9.338], [9.293, 10.99, 3.452], [5.436, 8.793, 4.772], [6.658, 1.62, 9.643], [0.814, 0.68, 8.362], [9.719, 0.845, 6.541], [3.077, 7.322, 6.543], [8.38, 2.927, 7.831], [3.715, 10.19, 2.976], [3.491, 7.122, 9.305], [2.398, 10.091, 6.883], [0.374, 4.982, 10.906], [4.723, 6.692, 0.726], [3.386, 4.924, 6.961], [6.992, 8.851, 0.9], [3.413, 7.493, 3.13], [7.86, 9.996, 5.614], [8.067, 0.224, 0.895], [5.121, 10.98, 0.369], [9.14, 6.007, 3.764], [7.338, 1.564, 4.799], [5.108, 5.972, 4.981], [9.414, 3.455, 5.151], [1.405, 9.046, 9.397], [3.182, 8.806, 0.604], [6.423, 10.721, 3.081], [6.313, 2.778, 1.092], [6.445, 6.872, 2.821]], "Si": [[5.748, 1.645, 8.197], [3.492, 5.933, 5.576], [3.004, 8.651, 9.947], [9.588, 10.141, 6.141], [7.888, 3.306, 1.123], [0.312, 8.802, 10.862], [5.562, 1.965, 10.995], [6.643, 5.843, 9.399], [1.435, 2.219, 7.918], [9.676, 2.57, 6.609], [7.736, 11.046, 4.221], [11.033, 5.046, 7.575], [0.158, 7.568, 5.481], [7.618, 5.584, 3.0], [6.279, 7.287, 1.139], [2.394, 9.183, 3.592], [6.645, 10.481, 1.346], [1.696, 4.595, 9.84], [6.255, 4.694, 5.349], [8.165, 2.899, 4.049], [9.242, 5.22, 5.311], [9.79, 4.761, 10.282], [10.224, 0.363, 8.118], [5.178, 7.312, 3.906], [10.406, 6.81, 2.799], [9.371, 10.921, 10.897], [3.566, 0.34, 6.785], [4.44, 10.49, 9.761], [5.027, 10.338, 4.06], [10.328, 9.56, 3.384], [3.986, 3.346, 6.946], [8.724, 8.336, 0.82], [2.188, 8.641, 5.915], [6.719, 8.739, 6.058], [1.087, 10.075, 8.047], [3.184, 7.257, 1.383], [3.555, 10.441, 1.253], [2.149, 5.983, 3.587], [8.138, 6.11, 0.151], [8.285, 2.186, 9.416], [0.917, 10.648, 1.203], [2.79, 6.311, 7.908], [0.675, 6.511, 0.781], [3.751, 3.076, 9.851], [8.06, 4.695, 7.922], [5.964, 1.669, 5.841], [9.238, 0.912, 2.043], [4.48, 5.995, 10.241]]}}, "structure_relaxed_by_dft": {"cubic_cell_side_angstrom": 11.074, "positions_angstrom": {"N": [[4.581, 0.28, 8.324], [10.446, 9.772, 7.633], [5.281, 3.292, 5.78], [7.061, 4.244, 3.919], [4.783, 0.355, 5.458], [2.353, 0.351, 0.752], [10.306, 9.016, 5.026], [8.846, 3.266, 10.684], [0.939, 9.854, 2.851], [2.835, 1.949, 6.836], [9.234, 0.722, 9.435], [7.684, 5.228, 6.311], [9.649, 5.13, 8.606], [9.641, 9.218, 10.711], [3.395, 4.72, 10.339], [1.32, 5.636, 8.451], [10.542, 0.477, 0.999], [9.644, 8.329, 2.345], [10.559, 6.007, 6.186], [0.117, 3.242, 7.298], [8.066, 4.996, 1.496], [0.669, 6.979, 3.904], [4.746, 3.044, 8.433], [8.746, 2.484, 2.482], [2.045, 2.975, 9.336], [9.306, 10.983, 3.45], [5.423, 8.786, 4.741], [6.653, 1.616, 9.655], [0.815, 0.673, 8.371], [9.706, 0.847, 6.548], [3.068, 7.316, 6.525], [8.365, 2.932, 7.851], [3.72, 10.183, 2.97], [3.506, 7.132, 9.289], [2.404, 10.086, 6.88], [0.365, 5.001, 10.9], [4.704, 6.681, 0.711], [3.408, 4.934, 6.963], [6.991, 8.85, 0.919], [3.398, 7.49, 3.118], [7.856, 9.983, 5.606], [8.08, 0.23, 0.906], [5.133, 11.022, 0.362], [9.117, 6.019, 3.789], [7.345, 1.56, 4.806], [5.08, 5.971, 4.986], [9.395, 3.466, 5.178], [1.408, 9.024, 9.388], [3.198, 8.81, 0.596], [6.43, 10.739, 3.08], [6.331, 2.781, 1.103], [6.416, 6.838, 2.807]], "Si": [[5.755, 1.648, 8.203], [3.436, 5.91, 5.541], [3.024, 8.664, 9.929], [9.583, 10.141, 6.146], [7.902, 3.319, 1.139], [0.321, 8.785, 10.847], [5.565, 1.949, 11.022], [6.733, 6.175, 9.337], [1.428, 2.215, 7.923], [9.657, 2.573, 6.63], [7.745, 11.043, 4.214], [11.034, 5.041, 7.583], [0.156, 7.558, 5.487], [7.61, 5.579, 3.008], [6.265, 7.268, 1.131], [2.408, 9.157, 3.572], [6.658, 10.486, 1.349], [1.709, 4.603, 9.835], [6.229, 4.705, 5.352], [8.166, 2.905, 4.063], [9.214, 5.232, 5.334], [9.772, 4.745, 10.281], [10.224, 0.362, 8.123], [5.145, 7.296, 3.894], [10.393, 6.777, 2.812], [9.378, 10.918, 10.903], [3.564, 0.341, 6.785], [4.425, 10.515, 9.761], [5.032, 10.344, 4.056], [10.339, 9.549, 3.382], [3.974, 3.347, 6.949], [8.723, 8.344, 0.843], [2.193, 8.645, 5.91], [6.691, 8.732, 6.05], [1.087, 10.064, 8.048], [3.173, 7.244, 1.362], [3.566, 10.438, 1.251], [2.1, 5.885, 3.57], [8.155, 6.152, 0.177], [8.282, 2.18, 9.43], [0.929, 10.619, 1.169], [2.802, 6.316, 7.901], [0.693, 6.496, 0.793], [3.752, 3.068, 9.85], [8.029, 4.711, 7.97], [5.966, 1.672, 5.834], [9.259, 0.917, 2.048], [4.535, 6.012, 10.204]]}}, "run_times": ["melt and quenches on learned NEPs in LAMMPS, and an anneal on PET-MAD-S 1.6, 6 runs (100 atoms): 4,591 to 4,750 s each on 4 vCPUs (AMD EPYC).", "r²SCAN+rVV10 relaxation in VASP, 6 runs (100 atoms): 334 to 991 s each on 16 vCPUs (AMD EPYC, Intel Xeon).", "r²SCAN response to a field in VASP, 4 runs (100 atoms): 659 to 1,736 s each on 16 vCPUs (AMD EPYC, Intel Xeon).", "r²SCAN response to a field in VASP (again, by damped steps, as the Born charges had missed their sum rule), 4 runs (100 atoms): 4,770 to 8,720 s each on 16 vCPUs (AMD EPYC).", "r²SCAN+rVV10 force constants in VASP, 4 runs (100 atoms): 505 to 820 s each on 16 vCPUs (AMD EPYC, Intel Xeon).", "r²SCAN+rVV10 elastic constants in VASP, 6 runs (100 atoms): 806 to 1,452 s each on 16 vCPUs (AMD EPYC, Intel Xeon).", "HSE06 levels in VASP, 4 runs (100 atoms): 100 to 123 s each on 16 vCPUs (AMD EPYC, Intel Xeon).", "r²SCAN optical spectrum in VASP, 4 runs (100 atoms): 367 to 553 s each on 16 vCPUs (AMD EPYC, Intel Xeon)."]}